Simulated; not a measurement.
{"formula": "Hf3NbAl8", "space_group": "R3m", "property": "orbital make-up of the electronic states", "method": {"name": "r²SCAN, with Löwdin's projections of the states", "program": "our DFT code", "known_error": "In our tests on 61 crystals, our DFT code and VASP agreed within 0.05 eV on a centre and 1 point on a share nine times in ten, but another choice of orbitals often changes a share by 10 to 60% of itself, and typically moves a centre by 0.1 eV, or by 0.3 for an early metal's d and 0.7 for a metal's p."}, "notes": ["Our DFT code projects the states on free atoms' orbitals, made orthogonal by Löwdin's method, and our own script averages over energy, so counts and shares are approximate.", "A shell's centre is the mean energy of the middle 80% of its filled states, over all its element's atoms, and its marks are the means around their 10% and 90% points. Its count includes its share of the bonds, so a formally empty shell has one too.", "Energies are from the Fermi level, and states are counted down to −17 eV. A shell may have gaps between its marks, so its centre is a mean and needn't be a level. Weight in a distant band can pull a mark far out, and the centre too.", "Densities of states are of both spins, and are converged to about 5%, except beside narrow peaks and in dips. Those at the Fermi level are averaged over about 0.1 eV, so beside a steep edge they take in its tail.", "The rest of the states lies in shells that aren't named, such as most elements' outer s, or in no orbital, as between the atoms. Most metals' empty p shells aren't projected on, so their neighbours' counts and shares take in part of that weight.", "These states are calculated without spin–orbit coupling, which would split Hf 5d."], "values": {"filled_shells": {"Hf 5d": {"electrons_per_atom": 3.2, "centre_eV": -2.23, "lower_mark_eV": -5.7, "upper_mark_eV": -0.5}, "Nb 4d": {"electrons_per_atom": 4.4, "centre_eV": -2.07, "lower_mark_eV": -4.9, "upper_mark_eV": -0.5}, "Al 3p": {"electrons_per_atom": 2.3, "centre_eV": -4.33, "lower_mark_eV": -8.6, "upper_mark_eV": -1.6}}, "states_at_the_fermi_level_per_eV_per_atom": 0.43, "mean_states_per_eV_per_atom_in_ranges_from_the_fermi_level": {"−1.5 to 0 eV": 0.43, "−0.3 to 0 eV": 0.26, "0 to 0.3 eV": 0.42, "0 to 1.5 eV": 0.6}, "shares_at_the_fermi_level_percent": {"Hf 5d": 48, "Nb 4d": 23, "Al 3p": 16, "the rest": 13}, "states_at_the_fermi_level_per_eV_per_atom_of_its_element": {"Hf 5d": 0.83, "Nb 4d": 1.17, "Al 3p": 0.11}}, "structure": {"cell": {"a": 5.218, "c": 25.581}, "sites": [["Hf", "3a", 0, 0, 0], ["Hf", "3a", 0, 0, 0.126], ["Hf", "3a", 0, 0, 0.5024], ["Nb", "3a", 0, 0, 0.6255], ["Al", "3a", 0, 0, 0.3134], ["Al", "3a", 0, 0, 0.8137], ["Al", "9b", 0.1664, 0.8336, 0.8971], ["Al", "9b", 0.1665, 0.8335, 0.3964]], "relaxed_in": "r²SCAN", "starting_structure": "a calculated one from the Alexandria database"}, "ground_state": {"method": "r²SCAN", "program": "our DFT code", "energy_above_hull_meV_per_atom": 32, "magnetic_order": "none"}, "notes_on_the_results": {"notes": ["Within 1.5 eV of the Fermi level the density of states, per eV and atom and averaged over about 0.1 eV, is highest (0.77) at −1.35 eV. It stays above half of that from −2.23 to −1.02 eV, which reaches beyond those 1.5 eV. Within 1.5 eV of the Fermi level it is lowest (0.12) at −0.30 eV."]}, "run_times": {"this_property": ["Our DFT code, r²SCAN single point with density of states (12 atoms, 8×8×8 k-mesh, 15×15×15 k-mesh for the density of states): 49 s on 16 vCPUs (AMD EPYC)."]}}